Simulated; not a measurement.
{"formula": "CaV2O6", "space_group": "C2/m", "property": "electronic permittivity and Born charges", "method": {"name": "HSE06 perturbation theory, with the ions held, on the structure from r²SCAN", "program": "dft", "known_error": "In our tests of HSE06 on 19 crystals without moments, the electronic permittivity was typically 2% from the measured one, and at worst 35% too low."}, "notes": ["The indices and the reflectance, at normal incidence, hold well below the gap and above the vibrations, and the polarisability is by Clausius and Mossotti's relation. A single permittivity is a mean over directions, and the single index and the reflectance follow from the mean electronic permittivity. The principal indices are listed lowest first, and the birefringence is their spread.", "Tensors have x along a and y in the plane of a and b, and a Born tensor is that of the atom at its site's listed position, with a row for each direction of the field. An element's sites are numbered in the structure's order.", "The structure's stability wasn't tested in HSE06.", "The remaining notes are on the crystal's structure and ground state.", "In our tests on thirteen oxides of pentavalent V, the gap in r²SCAN was from 13% narrower than the measured one to 30% wider, and more often wider."], "caution": "The crystal's structure or ground state is in some doubt; see the notes after the results.", "structure": {"cell": {"a": 10.114, "b": 3.636, "c": 7.132, "beta": 103.49}, "sites": [["Ca", "2a", 0, 0, 0], ["V", "4i", 0.2363, 0, 0.6712], ["O", "4i", 0.0903, 0, 0.7284], ["O", "4i", 0.246, 0, 0.3964], ["O", "4i", 0.3601, 0, 0.8739]], "relaxed_in": "r²SCAN", "starting_structure": "a calculated one from the Materials Project"}, "values": {"electronic_permittivity": 3.5, "refractive_index": 1.87, "principal_refractive_indices": [1.793, 1.848, 1.969], "birefringence": 0.176, "reflectance_below_the_gap": 0.092, "electronic_polarisability_Å3_per_formula_unit": 13.8, "electronic_permittivity_tensor": [[3.22, 0, 0.01], [0, 3.88, 0], [0.01, 0, 3.42]], "born_charges_e": [{"site": "Ca", "mean": 2.88, "tensor": [[3.14, 0, -0.54], [0, 2.4, 0], [0.53, 0, 3.11]]}, {"site": "V", "mean": 4.28, "tensor": [[3.46, 0, 0.38], [0, 5.65, 0], [-0.02, 0, 3.72]]}, {"site": "O1", "mean": -1.48, "tensor": [[-2.73, 0, 0.8], [0, -0.78, 0], [0.75, 0, -0.93]]}, {"site": "O2", "mean": -2.33, "tensor": [[-0.57, 0, 0.27], [0, -4.6, 0], [0.46, 0, -1.81]]}, {"site": "O3", "mean": -1.91, "tensor": [[-1.73, 0, -1.18], [0, -1.48, 0], [-1.46, 0, -2.54]]}]}, "ground_state": {"method": "r²SCAN", "program": "dft", "energy_above_hull_meV_per_atom": 0, "magnetic_order": "none"}, "notes_on_the_results": {"notes": ["The remaining notes are on the crystal's structure and ground state.", "Only estimates put some other structures of this formula higher, so one may still be lower. They rest partly on a stored DFT result in the DFT code's r²SCAN, and partly on a structure that a learned potential relaxed, and DFT didn't."]}, "run_times": {"this_property": ["HSE06 single point (9 atoms, 24 k-points): 22 s on 16 vCPUs (Intel Xeon).", "HSE06 DFPT permittivity and Born charges with their ground state (9 atoms, 24 k-points, 24-point k-mesh for the field's response in a reduced basis, 32-point k-mesh for the exact exchange in that response): 11 min on 32 vCPUs (AMD EPYC).", "Together these used 5.9 vCPU-hours."]}}